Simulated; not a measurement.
{"formula": "LaBr2", "space_group": "P6_3/mmc", "property": "electric field gradients and quadrupole couplings", "method": {"name": "r²SCAN+rVV10", "program": "dft", "known_error": "In our tests on 74 crystals, none a known magnet or with a U, 83 quadrupole couplings lay typically 10% from the measured ones, but small ones can be far off, and in four salts with nearly degenerate d orbitals Fe's Mössbauer splittings were mostly 1.6 to 3 times too large."}, "notes": ["The gradients are for atoms at rest. Vzz is the tensor's principal value of largest size. A coupling is the size of eQVzz/h, for the isotope's tabulated quadrupole moment Q (Stone, IAEA, INDC(NDS)-0833, 2021).", "The gradients are those of the magnetic state, whose order, uneven filling of the orbitals or slight distortion can give a site a gradient or an asymmetry that the structure's symmetry forbids. Where it makes a site's atoms differ, the largest is given. An NQR line leaves out the hyperfine field of that order, which would split it.", "The remaining notes are on the crystal's structure and ground state.", "r²SCAN+rVV10 can choose the wrong magnetic order, or give one to a crystal that really has none."], "caution": "The crystal's structure or ground state is in some doubt; see the notes after the results.", "values": {"sites": {"La": {"Vzz_1e21_V_per_m2": -0.36, "asymmetry": 0.0, "isotope": "139La", "quadrupole_coupling_size_MHz": 1.81, "highest_NQR_line_MHz": 0.388}, "Br": {"Vzz_1e21_V_per_m2": 0.54, "asymmetry": 0.0, "Vzz_axis": "along c", "isotope": "79Br", "quadrupole_coupling_size_MHz": 4.02, "highest_NQR_line_MHz": 2.01}}}, "structure": {"cell": {"a": 4.094, "c": 13.86}, "sites": [["La", "2b", 0, 0, 0.25], ["Br", "4f", "1/3", "2/3", 0.1109]], "relaxed_in": "r²SCAN+rVV10", "starting_structure": "a measured one from the Crystallography Open Database"}, "ground_state": {"method": "r²SCAN+rVV10", "program": "dft", "energy_above_hull_meV_per_atom": 19, "magnetic_order": "antiferromagnetic", "kind_of_order_is_decided_in_this_method": false}, "notes_on_the_results": {"notes": ["By Löwdin's projections, Br's p orbital along the axis of Vzz holds 1.77 electrons, and the two across it 1.78 each on average. These counts move charge from anions to cations, so they compare only between sites with like neighbours, and to about 0.03 electron. In our tests an imbalance of under 0.2 electron followed the gradient poorly.", "The remaining notes are on the crystal's structure and ground state.", "The magnetic order is undecided, since the lowest states are too close to rank with confidence.", "The gap depends on the order: in r²SCAN+rVV10 and on the same k-points, another state, with a net moment of 1.0 μB per formula unit, has a gap that is 0.08 eV narrower.", "At its size, the gap in r²SCAN+rVV10 is typically 20 to 40% too narrow, by our tests, and can be under half the real one."]}, "run_times": {"this_property": ["r²SCAN+rVV10 single point with electric field gradients (6 atoms, 243 k-points, spin-polarised): 35 s on 4 vCPUs (AMD EPYC).", "r²SCAN+rVV10 single point (6 atoms, 243 k-points, spin-polarised): 55 s on 4 vCPUs (AMD EPYC).", "Together these used 6.0 vCPU-minutes."]}}